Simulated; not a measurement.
{"formula": "Hg2SiTe4", "space_group": "I-42m", "property": "refractive index and optical absorption", "method": {"name": "r²SCAN with spin–orbit coupling, by independent particles, with the shift that would give HSE06's gap without the coupling, and without excitons, local fields or phonons", "program": "dft", "known_error": "In our tests it missed 15 measured gaps of compounds of Tl, Pb or Bi by 0.4 eV on average, mostly too low, and eight refractive indices were 4% too high."}, "notes": ["Each transition is smeared by 0.1 eV, which limits how well an onset is placed.", "The onsets share the error of HSE06's gap. In our tests on 150 semiconductors to which it gave 1 to 4 eV, HSE06 missed the measured gap by 0.3 eV on average, and was up to about 1 eV too narrow in ionic ones.", "The remaining notes are on the crystal's structure and ground state.", "Without spin–orbit coupling, a narrow gap in r²SCAN+rVV10 of a compound of Sb, Te, Hg or Tl can be too wide as well as too narrow.", "With spin–orbit coupling a gap in r²SCAN+rVV10 is usually too narrow, so it needn't be nearer the real one than the gap without."], "caution": "Some of these results are doubtful; see the notes after them.", "values": {"refractive_index_at_long_wavelengths": 3.14, "electronic_permittivity": 9.87, "refractive_index_at_589_nm": 3.8, "refractive_index_at_589_nm_by_polarisation": {"across c": 3.79, "along c": 3.83}, "birefringence_at_long_wavelengths": 0.061, "birefringence_at_589_nm": 0.034, "abbe_number": null, "onset_of_direct_absorption_at_1_per_μm_eV": 1.34, "onset_above_band_gap_eV": 0.14, "onset_of_direct_absorption_at_10_per_μm_eV": 2.1, "direct_absorption_at_589_nm_per_μm": 10, "efficiency_of_an_ideal_solar_cell_0.5_μm_thick_by_direct_absorption_percent": 29.5}, "structure": {"cell": {"a": 6.432, "c": 11.351}, "sites": [["Hg", "4d", 0, 0.5, 0.25], ["Si", "2a", 0, 0, 0], ["Te", "8i", 0.2467, 0.2467, 0.1019]], "relaxed_in": "r²SCAN+rVV10", "starting_structure": "a calculated one from the Open Quantum Materials Database"}, "ground_state": {"method": "r²SCAN+rVV10", "program": "dft", "energy_above_hull_meV_per_atom": 18, "magnetic_order": "none"}, "notes_on_the_results": {"notes": ["Every transition is moved up by 0.37 eV, which without the coupling would make the least direct gap 1.46 eV, as in HSE06. The coupling narrows r²SCAN's least direct gap by 0.26 eV, to 0.83 eV, which the shift makes 1.21 eV. It narrows r²SCAN's band gap by 0.26 eV, and the same change turns the 1.46 eV in HSE06 into 1.21 eV.", "Some polarisation reaches 1 per μm at 1.30 eV, and at 1.53 eV all of them do, a spread of 0.23 eV. By axis, it is first reached at 1.30 eV across c and 1.53 eV along c.", "Up to 8 eV, the mean ε₂, smoothed by 0.1 eV, has peaks of 13 at 3.9 eV and 9.2 at 5.7 eV.", "Light of 589 nm lies above the direct gap, so the index there is the real part of a complex one, which we haven't tested and which can change fast with the wavelength. The mean index rises by 0.2660 from 656 to 486 nm, for an Abbe number of 10.6, which doesn't count, since the crystal absorbs at or near those wavelengths.", "Sunlight (AM1.5G) offers 39.7 mA/cm² above the band gap of 1.21 eV, of which a film 500 nm thick on a mirror, with no reflection at its front, absorbs 35.3. With only the radiative loss of a perfect absorber with that gap, a film's efficiency would be 29.5%.", "Without the coupling, by the same functional and shift, absorption would reach 1 per μm at 1.52 eV, which is 0.06 eV above its band gap of 1.46 eV; the spread between polarisations would be 0.17 eV; at 589 nm the absorption would be 8.4 per μm and the index 3.81; a film's efficiency would be 30.5%.", "The remaining notes are on the crystal's structure and ground state.", "The crystal lies 18 meV per atom above another structure of this formula, one built by analogy with a form of Hg₂GeSe₄, in space group I-4."]}, "run_times": {"this_property": ["r²SCAN single point, 2 runs (7 atoms): 8 s (36 k-points) and 15 s (200 k-points) on 4 vCPUs (Intel Xeon).", "r²SCAN single point with band energies, 2 runs (7 atoms, 36 k-points): 15 s (bands at 3 k-points) and 19 s (bands at 49 k-points) on 4 vCPUs (Intel Xeon).", "HSE06 single point with band energies (7 atoms, 75 k-points, bands at 6 k-points): 25 s on 16 vCPUs (Intel Xeon).", "r²SCAN+SOC single point with band energies (7 atoms, 36 k-points, with a search for the band edges over many further k-points): 18 s on 16 vCPUs (Intel Xeon).", "r²SCAN+SOC single point with independent-particle optics (7 atoms, 5×5×5 k-mesh, 20×20×20 k-mesh for the optics, 190 bands): 9.6 min on 16 vCPUs (Intel Xeon).", "r²SCAN single point with independent-particle optics (7 atoms, 5×5×5 k-mesh, 20×20×20 k-mesh for the optics, 95 bands): 95 s on 16 vCPUs (Intel Xeon).", "r²SCAN single point with independent-particle optics (7 atoms, 75 k-points, 95 bands, k·p interpolation between the k-points): 45 s on 4 vCPUs (Intel Xeon).", "Together these used 3.3 vCPU-hours."]}}